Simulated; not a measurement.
{"material": "Mg₂La on AlN(000-1)", "family": "contacts to nitride semiconductors", "design": {"semiconductor": "AlN", "face": "(000-1)", "contact": "Mg2La"}, "name": "Mg₂La on AlN(000-1)", "semiconductor": "AlN", "semiconductor_face": "(000-1)", "contact": "Mg2La", "contact_structure": "relaxed from COD 2206344", "contact_space_group": "Fd-3m", "spin": "none, so any magnetic order is left out", "terminating_element": null, "segregated_element": null, "method": "Periodic cells of alternating semiconductor and contact, each with two interfaces and its own orientation of the contact, which takes the strain. The learned potential PET-MAD chose each cell's endings and arrangement. Our DFT code then relaxed all but the semiconductor's middle in r²SCAN (PAW, 480 eV). A barrier joins r²SCAN's Fermi level to the bulk's HSE06 band edges through the electrostatic potential in that middle, with spin–orbit coupling in the valence edge. It is the named face's, and the interface energy is the mean of that face's and the opposite one's. The interface energy is against the bulk semiconductor and the strained contact, whose strain energy is the learned potential's, at the chemical potentials given, and against the pure element for any added atoms. A relaxation has settled once its forces are under 0.12 eV/Å and the next step promises under 0.03 eV, or once they are under 0.35 eV/Å and two steps have gained under 0.03 eV.", "check_against_measurements": {"summary": "This method failed its comparison with measurements on such contacts. Against published electron barriers of 13 contacts on GaN and AlN, it was 1.16 eV off (root mean square), though studies of n-type and p-type layers differ by more than that among themselves. Within one study, the difference between two contacts was 1.00 eV off, which is worse than the 0.42 eV of predicting none. AlGaN₂, BN, most compounds and interface energies are unchecked. That comparison came before the search was made to favour stoichiometric faces, and a rerun of most of its cases was still worse than predicting none. The calculated gaps of GaN and AlN are 3.15 and 5.61 eV, against a measured 3.43 (Liu et al., MRS Proceedings) and 6.02 (Physical Review B 82, 075208, 2010). So these values are this method's, and aren't known to be a real contact's.", "properties": {}}, "notes": ["with one cell, the barrier is that of the arrangement found, and another search could give a different one", "on this polar face the barrier is rough, as the potential's slope in the semiconductor's middle is followed in a straight line to the face", "every interface is clean and at 0 K; the search lets the outer 3 to 4 Å of each crystal mix, which for a reactive metal can take up most or all of the contact, as that may be only 11 Å thick", "the search is short and can miss the lowest arrangement, and the barriers have no image lowering or band bending", "the k-mesh is shifted to leave out the zone's centre, so states at a band's very edge aren't sampled; a negative barrier means that the Fermi level lies in the band, and its size is rough", "VASP supplied the band edges' small steps from the k-mesh to the true extrema, and the spin–orbit shift", "the search could add or remove outer atoms, so the element that meets the contact needn't be the one that usually ends this face"], "caution": "Some of these results are doubtful; see the notes after them.", "electron_barrier_eV": 1.79, "hole_barrier_eV": 3.81, "hse06_band_gap_eV": 5.61, "interface_energy_J_per_m2": 0.66, "values_are": "means over the cells", "cells_without_a_result": 0, "barrier_standard_error_eV": 0.27, "barrier_standard_error_is": "from the 0.27 eV by which such a contact's cells usually scatter", "chemical_potentials_against_the_elements_eV": {"Al": -1.63, "N": -1.63, "Mg": -0.12, "La": -0.23}, "cells": [{"contact_face": "(111)", "contact_strains_percent": [-0.1, -0.1], "area_angstrom2": 33.4, "formula": "Al36La6Mg12N40", "electron_barrier_eV": 1.79, "hole_barrier_eV": 3.81, "interface_energy_J_per_m2": 0.66, "rough_electron_barrier_at_the_opposite_face_eV": 1.44, "k_mesh": [6, 6, 1], "largest_force_eV_per_angstrom": 0.109, "relaxation_settled": true, "thickest_mixed_layer_angstrom": 1.3, "contact_atoms": 18, "contact_atoms_over_3.6_angstrom_from_the_semiconductors": 9, "structure_from_the_learned_potential": {"lattice_angstrom": [[6.212, 0.0, 0.0], [3.106, 5.38, 0.0], [-1.588, -0.997, 37.88]], "species": ["Mg", "Mg", "Mg", "La", "Mg", "La", "N", "N", "N", "Al", "Al", "Al", "N", "N", "N", "N", "Al", "Al", "Al", "Al", "Al", "N", "N", "N", "N", "Al", "Al", "Al", "Al", "N", "N", "N", "N", "Al", "Al", "Al", "Al", "N", "N", "N", "N", "Al", "Al", "Al", "Al", "N", "N", "N", "N", "Al", "Al", "Al", "Al", "N", "N", "N", "N", "Al", "Al", "Al", "Al", "N", "N", "N", "N", "Al", "Al", "Al", "Al", "N", "N", "N", "N", "Al", "Al", "Al", "Al", "N", "N", "N", "N", "Mg", "Mg", "Mg", "N", "La", "Mg", "La", "Mg", "Mg", "Mg", "La", "Mg", "La"], "cartesian_positions_angstrom": [[4.66, 0.895, -15.93], [1.546, 0.9, -15.93], [3.105, 3.596, -15.931], [6.213, 3.588, -13.518], [3.107, 1.793, -12.89], [9.319, 5.379, -12.342], [4.993, 2.116, -12.198], [2.443, -0.002, -12.199], [1.884, 3.264, -12.199], [4.748, 2.588, -10.397], [6.082, 5.354, -10.398], [7.809, 2.816, -10.397], [6.212, 3.586, -9.702], [1.531, 0.997, -9.643], [4.585, 0.825, -9.645], [3.205, 3.556, -9.645], [3.108, 5.378, -9.401], [6.212, 3.586, -7.815], [1.627, 0.974, -7.717], [4.557, 0.921, -7.72], [3.136, 3.484, -7.718], [3.108, 5.379, -7.343], [7.763, 2.722, -7.138], [6.187, 5.361, -7.139], [4.689, 2.675, -7.138], [0.001, -0.0, -5.289], [7.759, 2.703, -5.243], [6.205, 5.367, -5.243], [4.675, 2.689, -5.243], [4.665, 0.885, -4.709], [6.212, 3.586, -4.668], [1.541, 0.896, -4.709], [3.112, 3.596, -4.709], [4.659, 0.897, -2.781], [6.212, 3.586, -2.781], [1.553, 0.897, -2.781], [3.106, 3.586, -2.781], [0.0, 0.0, -2.193], [7.765, 2.69, -2.193], [6.212, 5.38, -2.193], [4.659, 2.69, -2.193], [0.0, 0.0, -0.294], [7.765, 2.69, -0.294], [6.212, 5.38, -0.294], [4.659, 2.69, -0.294], [4.659, 0.897, 0.294], [6.212, 3.586, 0.294], [1.553, 0.897, 0.294], [3.106, 3.586, 0.294], [4.659, 0.897, 2.193], [6.212, 3.586, 2.193], [1.553, 0.897, 2.193], [3.106, 3.586, 2.193], [0.0, 0.0, 2.781], [7.765, 2.69, 2.781], [6.212, 5.38, 2.781], [4.659, 2.69, 2.781], [0.002, 0.001, 4.666], [7.766, 2.688, 4.666], [6.212, 5.38, 4.666], [4.66, 2.69, 4.667], [4.659, 0.894, 5.285], [6.214, 3.587, 5.282], [1.553, 0.896, 5.299], [3.104, 3.587, 5.282], [6.217, 3.589, 7.154], [3.1, 3.589, 7.154], [4.657, 0.892, 7.158], [1.554, 0.897, 7.183], [4.658, 2.692, 7.757], [9.313, 5.377, 7.808], [6.216, 5.373, 7.81], [7.765, 2.696, 7.81], [4.661, 2.7, 9.603], [9.284, 5.36, 9.674], [6.244, 5.348, 9.682], [7.763, 2.73, 9.682], [4.654, 0.941, 10.36], [1.563, 0.902, 10.384], [6.182, 3.562, 10.378], [3.137, 3.569, 10.375], [3.118, 1.764, 11.807], [6.152, 1.744, 11.828], [4.569, 4.502, 11.893], [0.271, 0.26, 13.168], [7.784, 4.422, 13.328], [4.6, 2.577, 14.363], [1.521, 0.802, 14.943], [4.64, 0.803, 16.906], [3.088, 3.504, 16.9], [6.188, 3.484, 16.864], [1.525, 0.801, 18.86], [7.729, 4.384, 19.406], [4.616, 2.598, 20.028]]}, "structure_relaxed_in_r2scan": {"lattice_angstrom": [[6.212, 0.0, 0.0], [3.106, 5.38, 0.0], [-1.573, -0.942, 38.143]], "species": ["Mg", "Mg", "Mg", "La", "Mg", "La", "N", "N", "N", "Al", "Al", "Al", "N", "N", "N", "N", "Al", "Al", "Al", "Al", "Al", "N", "N", "N", "N", "Al", "Al", "Al", "Al", "N", "N", "N", "N", "Al", "Al", "Al", "Al", "N", "N", "N", "N", "Al", "Al", "Al", "Al", "N", "N", "N", "N", "Al", "Al", "Al", "Al", "N", "N", "N", "N", "Al", "Al", "Al", "Al", "N", "N", "N", "N", "Al", "Al", "Al", "Al", "N", "N", "N", "N", "Al", "Al", "Al", "Al", "N", "N", "N", "N", "Mg", "Mg", "Mg", "N", "La", "Mg", "La", "Mg", "Mg", "Mg", "La", "Mg", "La"], "cartesian_positions_angstrom": [[4.659, 0.908, -16.053], [1.546, 0.89, -16.051], [3.107, 3.583, -16.052], [6.212, 3.586, -13.474], [3.104, 1.792, -12.926], [9.319, 5.379, -12.697], [5.01, 2.058, -12.184], [2.383, 0.01, -12.181], [1.925, 3.311, -12.182], [4.747, 2.577, -10.411], [6.07, 5.36, -10.41], [7.819, 2.822, -10.41], [6.212, 3.586, -9.703], [1.53, 1.005, -9.632], [4.577, 0.823, -9.632], [3.211, 3.553, -9.632], [3.106, 5.38, -9.594], [6.212, 3.586, -7.826], [1.604, 0.965, -7.743], [4.574, 0.907, -7.743], [3.139, 3.508, -7.743], [3.106, 5.38, -7.284], [7.766, 2.722, -7.137], [6.183, 5.364, -7.137], [4.686, 2.673, -7.137], [0.0, 0.0, -5.306], [7.761, 2.702, -5.256], [6.203, 5.37, -5.256], [4.672, 2.687, -5.256], [4.663, 0.886, -4.69], [6.212, 3.586, -4.661], [1.542, 0.898, -4.69], [3.113, 3.595, -4.69], [4.659, 0.897, -2.781], [6.212, 3.586, -2.781], [1.553, 0.897, -2.781], [3.106, 3.586, -2.781], [0.0, 0.0, -2.193], [7.765, 2.69, -2.193], [6.212, 5.38, -2.193], [4.659, 2.69, -2.193], [0.0, 0.0, -0.294], [7.765, 2.69, -0.294], [6.212, 5.38, -0.294], [4.659, 2.69, -0.294], [4.659, 0.897, 0.294], [6.212, 3.586, 0.294], [1.553, 0.897, 0.294], [3.106, 3.586, 0.294], [4.659, 0.897, 2.193], [6.212, 3.586, 2.193], [1.553, 0.897, 2.193], [3.106, 3.586, 2.193], [0.0, 0.0, 2.781], [7.765, 2.69, 2.781], [6.212, 5.38, 2.781], [4.659, 2.69, 2.781], [0.001, 0.0, 4.679], [7.764, 2.689, 4.68], [6.211, 5.379, 4.68], [4.66, 2.69, 4.686], [4.659, 0.892, 5.266], [6.216, 3.588, 5.269], [1.552, 0.896, 5.28], [3.103, 3.589, 5.266], [6.218, 3.589, 7.169], [3.101, 3.588, 7.164], [4.658, 0.89, 7.164], [1.553, 0.896, 7.188], [4.658, 2.689, 7.706], [9.314, 5.377, 7.777], [6.215, 5.379, 7.772], [7.768, 2.691, 7.771], [4.661, 2.692, 9.579], [9.282, 5.358, 9.682], [6.239, 5.352, 9.68], [7.759, 2.725, 9.679], [4.653, 0.946, 10.288], [1.554, 0.896, 10.339], [6.175, 3.561, 10.261], [3.146, 3.558, 10.288], [3.089, 1.774, 11.835], [6.136, 1.731, 11.893], [4.56, 4.455, 11.91], [0.238, 0.156, 13.161], [7.736, 4.451, 13.77], [4.571, 2.614, 14.457], [1.5, 0.844, 14.923], [4.623, 0.843, 16.995], [3.067, 3.542, 16.993], [6.165, 3.527, 16.997], [1.5, 0.836, 18.982], [7.728, 4.431, 19.553], [4.621, 2.633, 20.138]]}}], "notes_on_the_results": {"known_limit": "This design's search didn't favour stoichiometric faces.", "notes": ["in cell 1 one or more of the contact's atoms have at least four N neighbours, as in their nitride, which the mixed layer's thickness can miss; the barrier is that of this reacted interface", "in cell 1 the two interfaces together hold much more N than the semiconductor's formula gives, as the search could add and remove atoms; a real contact with less N to draw on could have another barrier", "the chemical potentials given are in the middle of the range that the two crystals allow; the search could add or remove atoms at those, as if from a reservoir, and the interface energy includes what that gained; had the two crystals been their only source, with pure elements left over, the same cells would give about 2.2 J/m², or less if those elements reacted in turn"]}, "run_times": ["structure search with the learned potential PET-MAD (94 atoms): 410 s on 16 vCPUs (AMD EPYC).", "r²SCAN relaxation in our DFT code (94 atoms): 180 s on 16 vCPUs (AMD EPYC).", "r²SCAN single point in our DFT code (94 atoms): 182 s on 16 vCPUs (AMD EPYC)."]}